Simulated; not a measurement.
{"material": "monolayer InSe on V(110)", "family": "contacts to monolayer semiconductors", "design": {"channel": "InSe", "contact": "V", "face": null}, "system": "monolayer InSe on V(110)", "channel": "InSe", "contact": "V", "contact_structure": "bcc", "contact_face": "(110)", "method": "One unstrained sheet on a slab of the contact, relaxed in r²SCAN+rVV10 by our DFT code, with 0.1 eV of Gaussian smearing, from a structure that the learned potential PET-MAD had chosen and relaxed. The free sheet's HSE06 band edges, with spin–orbit shifts from r²SCAN in VASP, are placed by the electrostatic potential at the sheet's innermost atoms. The values are the cells' weighted mean.", "check_against_measurements": {"summary": "Against published spectra of 18 monolayers on clean conductors (such as those of Bruix et al.), hole barriers were 0.20 eV off (root mean square, and 0.64 at worst), and the change from one channel to another 0.13 eV off, while three monolayer transistors' electron barriers (Xing et al. and Liu et al.) were 0.16 to 0.63 eV under the calculated ones. The change from one contact to another is much less sure: in those spectra it was 0.23 eV off, no better than predicting no change (0.20), and in devices, mostly of thicker flakes that were calculated as one sheet, it was 0.34 eV off against 0.42, a gain that rests on one laboratory's series, with only 5 of 14 large calculated changes measured at half their size or more. One more measured contact gave no result, as its relaxation didn't settle. A later comparison, with one spectrum each of MoSSe, WSSe, PtTe₂, phosphorene, arsenene and PbI₂ (such as that of Sakano et al.), was worse: their hole barriers were 0.38 eV off (0.73 for phosphorene), and a change of channel 0.41 eV, against 0.73 for predicting none. Beyond those, only the dichalcogenides of Mo and W, PtSe₂, InSe and GaSe were compared. The other properties, the metallic compounds and most of the other contacts weren't.", "properties": {"electron barrier": {"bar": "missed, with an error of 0.23 eV in a change of contact in spectra, against 0.20 for predicting no change, though it met the bar in devices and, over all the spectra, for a change of channel", "least_change_taken_as_resolved": "0.45 eV"}, "hole barrier": {"bar": "missed, with an error of 0.23 eV in a change of contact in spectra, against 0.20 for predicting no change, though it met the bar in devices and, over all the spectra, for a change of channel", "least_change_taken_as_resolved": "0.45 eV"}}, "failed": {"a barrier's change between two contacts, against spectra": "an error in a change of 0.23 eV, against a bar of 0.40 and 0.20 for predicting no change, though it beat that against devices"}}, "limits": "This is an ideal, clean and static contact to an undoped sheet, unlike a metal that is evaporated straight onto one. The free sheet's edges are moved rigidly, which leaves out the contact's screening of the gap and the mixing of their states. Barriers read from transistors can be far lower. Only pure Fe, Co and Ni have spin, and no charge density wave is looked for, though a contact's free top layer can relax into one. The sheet can shift one thin slab's work function by up to about 0.3 eV.", "caution": "Some of these results are doubtful; see the notes after them.", "definitions": "The electron barrier is the sheet's conduction edge less the Fermi level, and the hole barrier the Fermi level less its valence edge. The spacing is between the two facing planes of atoms. The work of separation parts the two without letting either relax.", "free_sheet": {"structure": "GaSe type", "lattice_A": [4.007, 4.007], "ionisation_energy_eV": 6.473, "electron_affinity_eV": 4.061}, "values": {"electron_barrier_eV": 0.832, "hole_barrier_eV": 1.58, "work_function_of_slab_underside_eV": 4.973, "vacuum_level_change_on_adding_sheet_eV": 0.088, "rigid_work_of_separation_J_per_m2": 4.476, "spacing_between_outer_planes_A": 1.9}, "cells": [{"contact_thickness": "5 planes", "contact_strains": [0.0262, -0.0256], "area_A2": 125.15, "weight": 0.5, "values": {"electron_barrier_eV": 0.833, "hole_barrier_eV": 1.579, "work_function_of_slab_underside_eV": 4.977, "vacuum_level_change_on_adding_sheet_eV": 0.086, "rigid_work_of_separation_J_per_m2": 4.463, "spacing_between_outer_planes_A": 1.902}, "largest_force_eV_per_A": 0.027, "structure_from_learned_potential": {"cell_A": [[-2.004, 10.411, 0.0], [-12.021, 0.0, 0.0], [0.0, 0.0, 30.538]], "symbols": ["In", "In", "Se", "Se", "In", "In", "Se", "Se", "In", "In", "Se", "Se", "In", "In", "Se", "Se", "In", "In", "Se", "Se", "In", "In", "Se", "Se", "In", "In", "Se", "Se", "In", "In", "Se", "Se", "In", "In", "Se", "Se", "V", "V", "V", "V", "V", "V", "V", "V", "V", "V", "V", "V", "V", "V", "V", "V", "V", "V", "V", "V", "V", "V", "V", "V", "V", "V", "V", "V", "V", "V", "V", "V", "V", "V", "V", "V", "V", "V", "V", "V", "V", "V", "V", "V", "V", "V", "V", "V", "V", "V", "V", "V", "V", "V", "V", "V", "V", "V", "V", "V", "V", "V", "V", "V", "V", "V", "V", "V", "V", "V", "V", "V", "V", "V", "V", "V", "V", "V", "V", "V", "V", "V", "V", "V", "V", "V", "V", "V", "V", "V", "V", "V", "V", "V", "V", "V", "V", "V", "V", "V"], "positions_A": [[-15.853, 9.801, 22.063], [-17.027, 11.069, 19.552], [-16.13, 11.998, 23.538], [-16.984, 12.586, 17.17], [-17.829, 12.932, 21.723], [-19.569, 13.738, 19.33], [-18.158, 15.461, 22.573], [-17.806, 15.855, 17.436], [-19.988, 16.568, 20.942], [-20.334, 17.042, 18.085], [-20.1, 18.831, 22.324], [-19.033, 19.484, 17.476], [-12.173, 9.844, 21.788], [-14.013, 10.908, 19.914], [-11.827, 11.92, 23.435], [-11.336, 11.815, 17.242], [-13.972, 12.894, 22.104], [-14.108, 12.575, 17.644], [-13.822, 15.521, 22.679], [-14.342, 15.835, 17.394], [-15.98, 16.716, 21.86], [-16.06, 17.13, 19.066], [-15.948, 18.876, 23.323], [-15.938, 19.114, 17.248], [-7.902, 9.656, 20.828], [-8.04, 9.186, 17.987], [-8.077, 11.718, 22.492], [-8.055, 11.857, 17.271], [-10.201, 13.034, 21.602], [-12.102, 13.576, 19.494], [-9.928, 15.582, 22.415], [-9.656, 14.546, 17.214], [-11.96, 16.436, 20.966], [-11.517, 16.588, 18.069], [-11.97, 18.854, 22.026], [-12.858, 19.015, 17.285], [0.017, -0.02, 15.346], [-1.488, 2.059, 15.292], [-3.023, 0.075, 15.424], [-1.899, 6.269, 15.59], [-3.182, 4.126, 15.418], [-4.606, 2.07, 15.39], [-6.01, -0.051, 15.306], [-3.534, 8.412, 15.467], [-4.886, 6.286, 15.389], [-6.137, 4.171, 15.327], [-7.649, 2.08, 15.508], [-8.947, -0.095, 15.351], [-6.48, 8.353, 15.552], [-7.782, 6.224, 15.559], [-9.314, 4.199, 15.398], [-10.632, 2.064, 15.293], [-9.306, 8.29, 15.447], [-10.834, 6.267, 15.534], [-12.212, 4.14, 15.346], [-12.42, 8.308, 15.391], [-10.519, 0.0, 13.306], [-12.122, 2.082, 13.306], [-1.503, 0.0, 13.306], [-12.322, 6.246, 13.306], [-1.703, 4.164, 13.306], [-3.106, 2.082, 13.306], [-4.508, 0.0, 13.306], [-1.903, 8.329, 13.306], [-3.306, 6.246, 13.306], [-4.708, 4.164, 13.306], [-6.111, 2.082, 13.306], [-9.517, 10.411, 13.306], [-4.909, 8.329, 13.306], [-6.311, 6.246, 13.306], [-7.714, 4.164, 13.306], [-9.116, 2.082, 13.306], [-7.914, 8.329, 13.306], [-9.317, 6.246, 13.306], [-10.719, 4.164, 13.306], [-10.919, 8.329, 13.306], [-9.016, 0.0, 11.165], [-10.619, 2.082, 11.165], [0.0, 0.0, 11.165], [-10.819, 6.246, 11.165], [-12.222, 4.164, 11.165], [-1.603, 2.082, 11.165], [-3.005, 0.0, 11.165], [-12.422, 8.329, 11.165], [-1.803, 6.246, 11.165], [-3.206, 4.164, 11.165], [-4.608, 2.082, 11.165], [-6.011, 0.0, 11.165], [-3.406, 8.329, 11.165], [-4.809, 6.246, 11.165], [-6.211, 4.164, 11.165], [-7.614, 2.082, 11.165], [-6.411, 8.329, 11.165], [-7.814, 6.246, 11.165], [-9.216, 4.164, 11.165], [-9.417, 8.329, 11.165], [-9.517, 10.411, 8.985], [-9.116, 2.082, 8.985], [-10.519, 0.0, 8.985], [-9.317, 6.246, 8.985], [-10.719, 4.164, 8.985], [-12.122, 2.082, 8.985], [-1.503, 0.0, 8.985], [-10.919, 8.329, 8.985], [-12.322, 6.246, 8.985], [-1.703, 4.164, 8.985], [-3.106, 2.082, 8.985], [-4.508, 0.0, 8.985], [-1.903, 8.329, 8.985], [-3.306, 6.246, 8.985], [-4.708, 4.164, 8.985], [-6.111, 2.082, 8.985], [-4.909, 8.329, 8.985], [-6.311, 6.246, 8.985], [-7.714, 4.164, 8.985], [-7.914, 8.329, 8.985], [-6.011, 0.0, 7.0], [-7.614, 2.082, 7.0], [-9.016, 0.0, 7.0], [-7.814, 6.246, 7.0], [-9.216, 4.164, 7.0], [-10.619, 2.082, 7.0], [0.0, 0.0, 7.0], [-9.417, 8.329, 7.0], [-10.819, 6.246, 7.0], [-12.222, 4.164, 7.0], [-1.603, 2.082, 7.0], [-3.005, 0.0, 7.0], [-12.422, 8.329, 7.0], [-1.803, 6.246, 7.0], [-3.206, 4.164, 7.0], [-4.608, 2.082, 7.0], [-3.406, 8.329, 7.0], [-4.809, 6.246, 7.0], [-6.211, 4.164, 7.0], [-6.411, 8.329, 7.0]]}, "structure_after_dft": {"cell_A": [[-2.004, 10.411, 0.0], [-12.021, 0.0, 0.0], [0.0, 0.0, 30.538]], "symbols": ["In", "In", "Se", "Se", "In", "In", "Se", "Se", "In", "In", "Se", "Se", "In", "In", "Se", "Se", "In", "In", "Se", "Se", "In", "In", "Se", "Se", "In", "In", "Se", "Se", "In", "In", "Se", "Se", "In", "In", "Se", "Se", "V", "V", "V", "V", "V", "V", "V", "V", "V", "V", "V", "V", "V", "V", "V", "V", "V", "V", "V", "V", "V", "V", "V", "V", "V", "V", "V", "V", "V", "V", "V", "V", "V", "V", "V", "V", "V", "V", "V", "V", "V", "V", "V", "V", "V", "V", "V", "V", "V", "V", "V", "V", "V", "V", "V", "V", "V", "V", "V", "V", "V", "V", "V", "V", "V", "V", "V", "V", "V", "V", "V", "V", "V", "V", "V", "V", "V", "V", "V", "V", "V", "V", "V", "V", "V", "V", "V", "V", "V", "V", "V", "V", "V", "V", "V", "V", "V", "V", "V", "V"], "positions_A": [[-15.708, 9.972, 22.217], [-17.119, 11.006, 19.531], [-15.98, 12.187, 23.672], [-17.007, 12.743, 17.162], [-17.079, 13.354, 21.487], [-19.19, 13.756, 19.355], [-17.996, 15.693, 22.55], [-17.607, 16.125, 17.329], [-19.784, 16.704, 20.797], [-20.273, 16.967, 17.946], [-19.96, 18.994, 22.216], [-19.034, 19.486, 17.365], [-11.998, 9.991, 21.669], [-14.06, 11.091, 20.048], [-11.61, 12.028, 23.437], [-11.364, 11.798, 17.206], [-13.807, 12.991, 22.237], [-14.174, 12.508, 17.628], [-13.635, 15.671, 22.501], [-14.33, 15.843, 17.4], [-15.829, 16.938, 21.886], [-15.89, 17.383, 19.065], [-15.72, 19.056, 23.359], [-15.887, 19.349, 17.239], [-7.796, 9.733, 20.627], [-8.034, 9.031, 17.872], [-7.826, 12.106, 21.801], [-8.039, 11.785, 17.265], [-10.2, 13.178, 21.504], [-12.141, 13.598, 19.451], [-9.765, 15.71, 22.245], [-9.602, 14.503, 17.225], [-11.766, 16.7, 20.838], [-11.53, 16.463, 17.974], [-11.784, 19.038, 22.064], [-12.836, 18.986, 17.271], [-0.044, 0.04, 15.291], [-1.54, 2.106, 15.244], [-2.983, 0.118, 15.378], [-1.811, 6.253, 15.492], [-3.219, 4.178, 15.37], [-4.629, 2.096, 15.364], [-6.024, -0.075, 15.282], [-3.476, 8.373, 15.449], [-4.873, 6.279, 15.326], [-6.122, 4.173, 15.291], [-7.622, 2.06, 15.448], [-8.944, -0.093, 15.318], [-6.452, 8.322, 15.458], [-7.816, 6.222, 15.499], [-9.308, 4.165, 15.4], [-10.645, 2.097, 15.277], [-9.329, 8.262, 15.379], [-10.831, 6.224, 15.475], [-12.226, 4.142, 15.326], [-12.423, 8.305, 15.372], [-10.519, 0.0, 13.278], [-12.122, 2.082, 13.278], [-1.503, 0.0, 13.278], [-12.322, 6.246, 13.278], [-1.703, 4.164, 13.278], [-3.106, 2.082, 13.278], [-4.508, 0.0, 13.278], [-1.903, 8.329, 13.278], [-3.306, 6.246, 13.278], [-4.708, 4.164, 13.278], [-6.111, 2.082, 13.278], [-9.517, 10.411, 13.278], [-4.909, 8.329, 13.278], [-6.311, 6.246, 13.278], [-7.714, 4.164, 13.278], [-9.116, 2.082, 13.278], [-7.914, 8.329, 13.278], [-9.317, 6.246, 13.278], [-10.719, 4.164, 13.278], [-10.919, 8.329, 13.278], [-9.016, 0.0, 11.191], [-10.619, 2.082, 11.191], [0.0, 0.0, 11.191], [-10.819, 6.246, 11.191], [-12.222, 4.164, 11.191], [-1.603, 2.082, 11.191], [-3.005, 0.0, 11.191], [-12.422, 8.329, 11.191], [-1.803, 6.246, 11.191], [-3.206, 4.164, 11.191], [-4.608, 2.082, 11.191], [-6.011, 0.0, 11.191], [-3.406, 8.329, 11.191], [-4.809, 6.246, 11.191], [-6.211, 4.164, 11.191], [-7.614, 2.082, 11.191], [-6.411, 8.329, 11.191], [-7.814, 6.246, 11.191], [-9.216, 4.164, 11.191], [-9.417, 8.329, 11.191], [-9.517, 10.411, 9.068], [-9.116, 2.082, 9.068], [-10.519, 0.0, 9.068], [-9.317, 6.246, 9.068], [-10.719, 4.164, 9.068], [-12.122, 2.082, 9.068], [-1.503, 0.0, 9.068], [-10.919, 8.329, 9.068], [-12.322, 6.246, 9.068], [-1.703, 4.164, 9.068], [-3.106, 2.082, 9.068], [-4.508, 0.0, 9.068], [-1.903, 8.329, 9.068], [-3.306, 6.246, 9.068], [-4.708, 4.164, 9.068], [-6.111, 2.082, 9.068], [-4.909, 8.329, 9.068], [-6.311, 6.246, 9.068], [-7.714, 4.164, 9.068], [-7.914, 8.329, 9.068], [-6.011, 0.0, 7.081], [-7.614, 2.082, 7.081], [-9.016, 0.0, 7.081], [-7.814, 6.246, 7.081], [-9.216, 4.164, 7.081], [-10.619, 2.082, 7.081], [0.0, 0.0, 7.081], [-9.417, 8.329, 7.081], [-10.819, 6.246, 7.081], [-12.222, 4.164, 7.081], [-1.603, 2.082, 7.081], [-3.005, 0.0, 7.081], [-12.422, 8.329, 7.081], [-1.803, 6.246, 7.081], [-3.206, 4.164, 7.081], [-4.608, 2.082, 7.081], [-3.406, 8.329, 7.081], [-4.809, 6.246, 7.081], [-6.211, 4.164, 7.081], [-6.411, 8.329, 7.081]]}}, {"contact_thickness": "6 planes", "contact_strains": [0.0262, -0.0256], "area_A2": 125.15, "weight": 0.5, "values": {"electron_barrier_eV": 0.831, "hole_barrier_eV": 1.581, "work_function_of_slab_underside_eV": 4.969, "vacuum_level_change_on_adding_sheet_eV": 0.09, "rigid_work_of_separation_J_per_m2": 4.49, "spacing_between_outer_planes_A": 1.898}, "largest_force_eV_per_A": 0.033, "structure_from_learned_potential": {"cell_A": [[-2.004, 10.411, 0.0], [-12.021, 0.0, 0.0], [0.0, 0.0, 32.708]], "symbols": ["In", "In", "Se", "Se", "In", "In", "Se", "Se", "In", "In", "Se", "Se", "In", "In", "Se", "Se", "In", "In", "Se", "Se", "In", "In", "Se", "Se", "In", "In", "Se", "Se", "In", "In", "Se", "Se", "In", "In", "Se", "Se", "V", "V", "V", "V", "V", "V", "V", "V", "V", "V", "V", "V", "V", "V", "V", "V", "V", "V", "V", "V", "V", "V", "V", "V", "V", "V", "V", "V", "V", "V", "V", "V", "V", "V", "V", "V", "V", "V", "V", "V", "V", "V", "V", "V", "V", "V", "V", "V", "V", "V", "V", "V", "V", "V", "V", "V", "V", "V", "V", "V", "V", "V", "V", "V", "V", "V", "V", "V", "V", "V", "V", "V", "V", "V", "V", "V", "V", "V", "V", "V", "V", "V", "V", "V", "V", "V", "V", "V", "V", "V", "V", "V", "V", "V", "V", "V", "V", "V", "V", "V", "V", "V", "V", "V", "V", "V", "V", "V", "V", "V", "V", "V", "V", "V", "V", "V", "V", "V", "V", "V"], "positions_A": [[-15.817, 9.791, 24.286], [-17.028, 10.965, 21.72], [-16.133, 12.018, 25.708], [-16.999, 12.559, 19.328], [-17.788, 12.951, 23.831], [-19.117, 13.843, 21.238], [-18.114, 15.479, 24.697], [-17.71, 15.951, 19.556], [-19.947, 16.581, 23.075], [-20.327, 17.029, 20.222], [-20.074, 18.818, 24.51], [-19.009, 19.458, 19.59], [-12.13, 9.837, 23.934], [-14.016, 10.887, 22.093], [-11.809, 11.907, 25.601], [-11.35, 11.836, 19.38], [-13.961, 12.876, 24.281], [-14.112, 12.555, 19.802], [-13.774, 15.512, 24.835], [-14.324, 15.834, 19.542], [-15.923, 16.73, 24.028], [-15.973, 17.203, 21.24], [-15.877, 18.875, 25.51], [-15.917, 19.135, 19.373], [-7.822, 9.664, 22.952], [-8.023, 9.157, 20.117], [-8.06, 11.762, 24.551], [-8.092, 11.829, 19.434], [-10.232, 13.015, 23.734], [-12.132, 13.56, 21.655], [-9.884, 15.557, 24.518], [-9.626, 14.542, 19.367], [-11.929, 16.441, 23.112], [-11.524, 16.561, 20.216], [-11.91, 18.866, 24.148], [-12.842, 19.024, 19.426], [0.007, -0.012, 17.479], [-1.498, 2.071, 17.442], [-3.029, 0.076, 17.564], [-1.871, 6.269, 17.727], [-3.192, 4.125, 17.573], [-4.626, 2.073, 17.548], [-6.004, -0.052, 17.448], [-3.516, 8.402, 17.6], [-4.88, 6.278, 17.532], [-6.145, 4.177, 17.453], [-7.649, 2.082, 17.652], [-8.942, -0.084, 17.492], [-6.476, 8.342, 17.683], [-7.787, 6.22, 17.705], [-9.31, 4.195, 17.56], [-10.642, 2.066, 17.432], [-9.302, 8.29, 17.584], [-10.823, 6.263, 17.679], [-12.215, 4.139, 17.49], [-12.402, 8.317, 17.526], [-10.519, 0.0, 15.445], [-12.122, 2.082, 15.445], [-1.503, 0.0, 15.445], [-12.322, 6.246, 15.445], [-1.703, 4.164, 15.445], [-3.106, 2.082, 15.445], [-4.508, 0.0, 15.445], [-1.903, 8.329, 15.445], [-3.306, 6.246, 15.445], [-4.708, 4.164, 15.445], [-6.111, 2.082, 15.445], [-9.517, 10.411, 15.445], [-4.909, 8.329, 15.445], [-6.311, 6.246, 15.445], [-7.714, 4.164, 15.445], [-9.116, 2.082, 15.445], [-7.914, 8.329, 15.445], [-9.317, 6.246, 15.445], [-10.719, 4.164, 15.445], [-10.919, 8.329, 15.445], [-9.016, 0.0, 13.304], [-10.619, 2.082, 13.304], [0.0, 0.0, 13.304], [-10.819, 6.246, 13.304], [-12.222, 4.164, 13.304], [-1.603, 2.082, 13.304], [-3.005, 0.0, 13.304], [-12.422, 8.329, 13.304], [-1.803, 6.246, 13.304], [-3.206, 4.164, 13.304], [-4.608, 2.082, 13.304], [-6.011, 0.0, 13.304], [-3.406, 8.329, 13.304], [-4.809, 6.246, 13.304], [-6.211, 4.164, 13.304], [-7.614, 2.082, 13.304], [-6.411, 8.329, 13.304], [-7.814, 6.246, 13.304], [-9.216, 4.164, 13.304], [-9.417, 8.329, 13.304], [-9.517, 10.411, 11.16], [-9.116, 2.082, 11.16], [-10.519, 0.0, 11.16], [-9.317, 6.246, 11.16], [-10.719, 4.164, 11.16], [-12.122, 2.082, 11.16], [-1.503, 0.0, 11.16], [-10.919, 8.329, 11.16], [-12.322, 6.246, 11.16], [-1.703, 4.164, 11.16], [-3.106, 2.082, 11.16], [-4.508, 0.0, 11.16], [-1.903, 8.329, 11.16], [-3.306, 6.246, 11.16], [-4.708, 4.164, 11.16], [-6.111, 2.082, 11.16], [-4.909, 8.329, 11.16], [-6.311, 6.246, 11.16], [-7.714, 4.164, 11.16], [-7.914, 8.329, 11.16], [-6.011, 0.0, 8.986], [-7.614, 2.082, 8.986], [-9.016, 0.0, 8.986], [-7.814, 6.246, 8.986], [-9.216, 4.164, 8.986], [-10.619, 2.082, 8.986], [0.0, 0.0, 8.986], [-9.417, 8.329, 8.986], [-10.819, 6.246, 8.986], [-12.222, 4.164, 8.986], [-1.603, 2.082, 8.986], [-3.005, 0.0, 8.986], [-12.422, 8.329, 8.986], [-1.803, 6.246, 8.986], [-3.206, 4.164, 8.986], [-4.608, 2.082, 8.986], [-3.406, 8.329, 8.986], [-4.809, 6.246, 8.986], [-6.211, 4.164, 8.986], [-6.411, 8.329, 8.986], [-4.508, 0.0, 7.0], [-6.111, 2.082, 7.0], [-9.517, 10.411, 7.0], [-6.311, 6.246, 7.0], [-7.714, 4.164, 7.0], [-9.116, 2.082, 7.0], [-10.519, 0.0, 7.0], [-7.914, 8.329, 7.0], [-9.317, 6.246, 7.0], [-10.719, 4.164, 7.0], [-12.122, 2.082, 7.0], [-1.503, 0.0, 7.0], [-10.919, 8.329, 7.0], [-12.322, 6.246, 7.0], [-1.703, 4.164, 7.0], [-3.106, 2.082, 7.0], [-1.903, 8.329, 7.0], [-3.306, 6.246, 7.0], [-4.708, 4.164, 7.0], [-4.909, 8.329, 7.0]]}, "structure_after_dft": {"cell_A": [[-2.004, 10.411, 0.0], [-12.021, 0.0, 0.0], [0.0, 0.0, 32.708]], "symbols": ["In", "In", "Se", "Se", "In", "In", "Se", "Se", "In", "In", "Se", "Se", "In", "In", "Se", "Se", "In", "In", "Se", "Se", "In", "In", "Se", "Se", "In", "In", "Se", "Se", "In", "In", "Se", "Se", "In", "In", "Se", "Se", "V", "V", "V", "V", "V", "V", "V", "V", "V", "V", "V", "V", "V", "V", "V", "V", "V", "V", "V", "V", "V", "V", "V", "V", "V", "V", "V", "V", "V", "V", "V", "V", "V", "V", "V", "V", "V", "V", "V", "V", "V", "V", "V", "V", "V", "V", "V", "V", "V", "V", "V", "V", "V", "V", "V", "V", "V", "V", "V", "V", "V", "V", "V", "V", "V", "V", "V", "V", "V", "V", "V", "V", "V", "V", "V", "V", "V", "V", "V", "V", "V", "V", "V", "V", "V", "V", "V", "V", "V", "V", "V", "V", "V", "V", "V", "V", "V", "V", "V", "V", "V", "V", "V", "V", "V", "V", "V", "V", "V", "V", "V", "V", "V", "V", "V", "V", "V", "V", "V", "V"], "positions_A": [[-15.7, 9.941, 24.346], [-17.11, 10.986, 21.665], [-15.969, 12.155, 25.808], [-17.006, 12.731, 19.295], [-17.084, 13.326, 23.634], [-19.205, 13.733, 21.514], [-17.99, 15.666, 24.7], [-17.612, 16.093, 19.474], [-19.777, 16.679, 22.941], [-20.276, 16.96, 20.092], [-19.957, 18.974, 24.353], [-19.032, 19.474, 19.49], [-11.991, 9.957, 23.805], [-14.048, 11.043, 22.172], [-11.606, 11.995, 25.569], [-11.366, 11.792, 19.344], [-13.804, 12.951, 24.365], [-14.177, 12.495, 19.769], [-13.626, 15.635, 24.625], [-14.326, 15.832, 19.538], [-15.822, 16.905, 24.033], [-15.898, 17.351, 21.212], [-15.714, 19.028, 25.497], [-15.894, 19.293, 19.351], [-7.789, 9.713, 22.761], [-8.033, 9.028, 20.004], [-7.823, 12.093, 23.929], [-8.038, 11.786, 19.403], [-10.208, 13.155, 23.633], [-12.166, 13.598, 21.595], [-9.761, 15.684, 24.385], [-9.599, 14.5, 19.349], [-11.754, 16.685, 22.975], [-11.524, 16.458, 20.113], [-11.773, 19.017, 24.206], [-12.838, 18.979, 19.398], [-0.039, 0.036, 17.429], [-1.538, 2.102, 17.382], [-2.978, 0.12, 17.509], [-1.814, 6.259, 17.637], [-3.219, 4.175, 17.508], [-4.628, 2.091, 17.5], [-6.03, -0.066, 17.419], [-3.487, 8.369, 17.565], [-4.869, 6.271, 17.473], [-6.122, 4.169, 17.416], [-7.624, 2.055, 17.582], [-8.94, -0.089, 17.45], [-6.459, 8.319, 17.585], [-7.809, 6.22, 17.639], [-9.306, 4.161, 17.531], [-10.65, 2.088, 17.417], [-9.324, 8.266, 17.508], [-10.829, 6.226, 17.613], [-12.228, 4.146, 17.463], [-12.411, 8.305, 17.496], [-10.519, 0.0, 15.41], [-12.122, 2.082, 15.41], [-1.503, 0.0, 15.41], [-12.322, 6.246, 15.41], [-1.703, 4.164, 15.41], [-3.106, 2.082, 15.41], [-4.508, 0.0, 15.41], [-1.903, 8.329, 15.41], [-3.306, 6.246, 15.41], [-4.708, 4.164, 15.41], [-6.111, 2.082, 15.41], [-9.517, 10.411, 15.41], [-4.909, 8.329, 15.41], [-6.311, 6.246, 15.41], [-7.714, 4.164, 15.41], [-9.116, 2.082, 15.41], [-7.914, 8.329, 15.41], [-9.317, 6.246, 15.41], [-10.719, 4.164, 15.41], [-10.919, 8.329, 15.41], [-9.016, 0.0, 13.315], [-10.619, 2.082, 13.315], [0.0, 0.0, 13.315], [-10.819, 6.246, 13.315], [-12.222, 4.164, 13.315], [-1.603, 2.082, 13.315], [-3.005, 0.0, 13.315], [-12.422, 8.329, 13.315], [-1.803, 6.246, 13.315], [-3.206, 4.164, 13.315], [-4.608, 2.082, 13.315], [-6.011, 0.0, 13.315], [-3.406, 8.329, 13.315], [-4.809, 6.246, 13.315], [-6.211, 4.164, 13.315], [-7.614, 2.082, 13.315], [-6.411, 8.329, 13.315], [-7.814, 6.246, 13.315], [-9.216, 4.164, 13.315], [-9.417, 8.329, 13.315], [-9.517, 10.411, 11.191], [-9.116, 2.082, 11.191], [-10.519, 0.0, 11.191], [-9.317, 6.246, 11.191], [-10.719, 4.164, 11.191], [-12.122, 2.082, 11.191], [-1.503, 0.0, 11.191], [-10.919, 8.329, 11.191], [-12.322, 6.246, 11.191], [-1.703, 4.164, 11.191], [-3.106, 2.082, 11.191], [-4.508, 0.0, 11.191], [-1.903, 8.329, 11.191], [-3.306, 6.246, 11.191], [-4.708, 4.164, 11.191], [-6.111, 2.082, 11.191], [-4.909, 8.329, 11.191], [-6.311, 6.246, 11.191], [-7.714, 4.164, 11.191], [-7.914, 8.329, 11.191], [-6.011, 0.0, 9.075], [-7.614, 2.082, 9.075], [-9.016, 0.0, 9.075], [-7.814, 6.246, 9.075], [-9.216, 4.164, 9.075], [-10.619, 2.082, 9.075], [0.0, 0.0, 9.075], [-9.417, 8.329, 9.075], [-10.819, 6.246, 9.075], [-12.222, 4.164, 9.075], [-1.603, 2.082, 9.075], [-3.005, 0.0, 9.075], [-12.422, 8.329, 9.075], [-1.803, 6.246, 9.075], [-3.206, 4.164, 9.075], [-4.608, 2.082, 9.075], [-3.406, 8.329, 9.075], [-4.809, 6.246, 9.075], [-6.211, 4.164, 9.075], [-6.411, 8.329, 9.075], [-4.508, 0.0, 7.082], [-6.111, 2.082, 7.082], [-9.517, 10.411, 7.082], [-6.311, 6.246, 7.082], [-7.714, 4.164, 7.082], [-9.116, 2.082, 7.082], [-10.519, 0.0, 7.082], [-7.914, 8.329, 7.082], [-9.317, 6.246, 7.082], [-10.719, 4.164, 7.082], [-12.122, 2.082, 7.082], [-1.503, 0.0, 7.082], [-10.919, 8.329, 7.082], [-12.322, 6.246, 7.082], [-1.703, 4.164, 7.082], [-3.106, 2.082, 7.082], [-1.903, 8.329, 7.082], [-3.306, 6.246, 7.082], [-4.708, 4.164, 7.082], [-4.909, 8.329, 7.082]]}}], "notes_on_the_results": {"notes": ["a bond in the sheet has changed by over 10%, so the barriers only say where the free sheet's edges would lie"]}, "run_times": ["starting structure from the learned potential PET-MAD, 2 runs (136 to 156 atoms): 103 to 113 s each on 16 vCPUs (Intel Xeon).", "r²SCAN+rVV10 relaxation in our DFT code, 2 runs (136 to 156 atoms): 2,338 to 2,531 s each on 60 vCPUs (AMD EPYC).", "r²SCAN+rVV10 single point in our DFT code, 2 runs (136 to 156 atoms): 365 to 415 s each on 60 vCPUs (AMD EPYC).", "r²SCAN+rVV10 single points on the whole and its two parts in our DFT code, 2 runs (136 to 156 atoms): 329 to 474 s each on 60 vCPUs (AMD EPYC)."]}